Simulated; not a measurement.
{"formula": "(NH4)6Sb4(SO4)3F12", "space_group": "P3", "property": "the electronic and static permittivities, Born charges and optical vibrations at Γ", "method": {"name": "the dielectric response, starting from the crystal as relaxed in revPBE+D3", "program": "Our DFT code and perhaps 0.2.0", "run_in": "revPBE+D3", "as_run": ["Our DFT code calculated the response to a field by perturbation theory in revPBE+D3, for the relaxed crystal."], "by_quantity": ["birefringence: revPBE+D3, of the electrons alone, at long wavelengths; in size", "refractive index: revPBE+D3, of the electrons alone, at long wavelengths"], "in_general": "Perturbation theory gives the electronic permittivity and, except in most magnets, the Born charges. Where it can't take the ground state's functional, another stands in. Harmonic vibrations give the ions' part. Against measurements, r²SCAN's electronic permittivity was typically 5% off (HSE06's 2%), at worst 31% high or 66% low, and the top frequency 3%. Across 120 crystals, r²SCAN's static permittivity was typically 4% off below 20, and 21% above. Our DFT code gives the electrons' response and force constants. A repeat uses VASP. Our own scripts take slopes where runs give only forces or Berry phases, impose symmetry and sum rules, find the modes, and apply Gonze and Lee's formulas."}, "values": {"electronic_permittivity": 2.6, "static_permittivity": null, "refractive_index": 1.613, "birefringence": 0.019, "lowest_optical_vibration_at_Γ_in_cm⁻¹": null, "highest_vibration_at_Γ_without_the_longitudinal_shift_in_cm⁻¹": null, "highest_vibration_at_Γ_with_the_longitudinal_shift_in_cm⁻¹": null}, "structure": {"cell": {"a": 17.167, "c": 7.565}, "sites": [["N", "3d", 0.0265, 0.2788, 0], ["N", "3d", 0.0579, 0.4847, 0.6748], ["N", "3d", 0.1243, 0.7411, 0.4527], ["N", "3d", 0.266, 0.2344, 0.7892], ["N", "3d", 0.3891, 0.1168, 0.3545], ["N", "3d", 0.4532, 0.3909, 0.1504], ["H", "3d", 0.0043, 0.5627, 0.1612], ["H", "3d", 0.0394, 0.2556, 0.1157], ["H", "3d", 0.0276, 0.7924, 0.7613], ["H", "3d", 0.0557, 0.2637, 0.8953], ["H", "3d", 0.0546, 0.4814, 0.5372], ["H", "3d", 0.0831, 0.6732, 0.4691], ["H", "3d", 0.0673, 0.5451, 0.7222], ["H", "3d", 0.0545, 0.3481, 0.0096], ["H", "3d", 0.1102, 0.4759, 0.715], ["H", "3d", 0.0841, 0.7708, 0.4471], ["H", "3d", 0.1589, 0.754, 0.3356], ["H", "3d", 0.1689, 0.7673, 0.5571], ["H", "3d", 0.2585, 0.1741, 0.7461], ["H", "3d", 0.2765, 0.2406, 0.9251], ["H", "3d", 0.29, 0.0416, 0.9795], ["H", "3d", 0.3197, 0.2857, 0.7218], ["H", "3d", 0.3319, 0.1154, 0.3076], ["H", "3d", 0.3913, 0.0604, 0.3139], ["H", "3d", 0.395, 0.3301, 0.1727], ["H", "3d", 0.3886, 0.1182, 0.4905], ["H", "3d", 0.4458, 0.1731, 0.3101], ["H", "3d", 0.4341, 0.0016, 0.7225], ["H", "3d", 0.5014, 0.4017, 0.2442], ["H", "3d", 0.4776, 0.3925, 0.0252], ["Sb", "1a", 0, 0, -0.0083], ["Sb", "1b", "1/3", "2/3", 0.4715], ["Sb", "1c", "2/3", "1/3", 0.3777], ["Sb", "3d", 0.0186, 0.1557, 0.5159], ["Sb", "3d", 0.2153, 0.7202, 0.9485], ["Sb", "3d", 0.5012, 0.197, 0.8756], ["S", "3d", 0.1263, 0.5118, 0.2141], ["S", "3d", 0.1961, 0.1717, 0.2456], ["S", "3d", 0.4968, 0.3601, 0.6012], ["O", "3d", 0.0102, 0.8156, 0.4337], ["O", "3d", 0.0385, 0.8857, 0.1421], ["O", "3d", 0.0461, 0.4473, 0.3171], ["O", "3d", 0.1225, 0.4764, 0.0296], ["O", "3d", 0.1272, 0.6001, 0.2024], ["O", "3d", 0.2067, 0.0893, 0.2512], ["O", "3d", 0.2114, 0.5257, 0.2996], ["O", "3d", 0.2778, 0.2479, 0.1668], ["O", "3d", 0.4132, 0.362, 0.5599], ["O", "3d", 0.4787, 0.2646, 0.5995], ["O", "3d", 0.5297, 0.3985, 0.7842], ["O", "3d", 0.5684, 0.4135, 0.4665], ["F", "3d", 0.0605, 0.2685, 0.3823], ["F", "3d", 0.093, 0.6482, 0.8417], ["F", "3d", 0.1054, 0.0408, 0.826], ["F", "3d", 0.1022, 0.2354, 0.7109], ["F", "3d", 0.1627, 0.7798, 0.0831], ["F", "3d", 0.1922, 0.4319, 0.7486], ["F", "3d", 0.231, 0.6435, 0.6359], ["F", "3d", 0.2517, 0.0731, 0.6266], ["F", "3d", 0.3904, 0.1919, 0.9708], ["F", "3d", 0.418, 0.095, 0.7217], ["F", "3d", 0.4736, 0.099, 0.0479], ["F", "3d", 0.5601, 0.278, 0.214]], "relaxed_in": "revPBE+D3", "starting_structure": "one from the Crystallography Open Database (Waskowska and Lis, Acta Crystallographica C (39,1983-), 1988), to which we added H by geometry, and in which we moved one misplaced Sb site"}, "notes_on_the_results": {"notes": ["Our DFT code calculated the response to a field by perturbation theory in revPBE+D3, for the relaxed crystal.", "Electronic permittivity ε∞, with the ions held: 2.58 in the plane of a and b and 2.64 along c, with a mean of 2.60. Well below the gap and above the vibrations, the mean gives a refractive index of 1.613, and the birefringence is 0.019, with the higher index for a field along c.", "Born charges in e, as means over directions, with their range over an element's sites: N −0.68 to −0.56, H +0.40 to +0.61, Sb +3.45 to +3.69, S +3.47 to +3.51, O −1.66 to −1.56, F −1.23 to −1.02.", "The run for the vibrations at Γ was stopped at our time limit, so neither they nor the static permittivity are given."]}, "run_times": {"this_calculation": ["Our DFT code, revPBE+D3 DFPT Γ-point phonons, permittivity and Born charges with their ground state, unfinished (183 atoms, 9 k-points): 20 h on 16 vCPUs (AMD EPYC).", "Our DFT code, revPBE+D3 DFPT permittivity and Born charges with their ground state (183 atoms, 9 k-points, further k-points of its own for the field's response): 4.1 min on 16 vCPUs (Intel Xeon).", "Together these used 321 vCPU-hours."]}}